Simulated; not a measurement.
{"material": "Cu₃Au(111) on SnO₂(100) (rutile structure)", "family": "metal films on oxides and halides", "design": {"metal": "Cu3Au(111)", "substrate": "SnO2(100)"}, "interface": "Cu₃Au(111) on SnO₂(100) (rutile structure)", "metal_structure": "L1₂", "model": "A clean film on a clean face, at 0 K. It is strained to a common cell with at least six of its atoms to a layer, and never to a smaller one or a multiple of that, even where the two lattices match, so it usually meets the face at many different sites. The work of adhesion is the work to part them, or twice the metal's surface energy if that is less. The contact angle follows from it by the Young–Dupré equation.", "method": "r²SCAN+rVV10 with PAW at 450 eV, in the DFT code. The learned potential PET-MAD searched for the face's reconstruction and the film's placing, and DFT relaxed the lowest that it found, with the ceramic's lower half held and the film's outer layers rigid. There is no dipole correction. Each material's crystal and surface energy, and an insulator's band edges, were calculated once beforehand, and aren't among this design's timed runs.", "check_against_measurements": {"summary": "The work of adhesion was compared with published wetting, mostly read at second hand (Harding 1970, Ogino 1973, Li 1992, Gladkikh 2015, and others). Nearly all is of liquid drops, whose works were divided by 0.78, the median ratio of the liquids' measured tensions to the calculated surface energies. On 46 pairs, changes were 0.73 J/m² off, against 0.84 for predicting none, but changes of substrate alone were no better than predicting none, and Fe, Co and Ni on silica came out about 1 J/m² too low. So the least change is supported only for a change of metal. A single contact angle, fitted to all pairs, does better, at 0.60. Pairs that reacted in the laboratory were left out, though some are allowed here, such as Ti on MgO. The angle was not scored, and the height and the barrier are unchecked. Three pairs that were found later, on Y₂O₃ and BaTiO₃, were missed by 0.4 to 0.6 J/m², and leave those figures nearly as they are. Only 16 of the listed crystals were compared, so the rest are unchecked, as are films of Sb, Bi and compounds.", "properties": {"work of adhesion": {"bar": "missed, with an error in a change of 0.73 J/m² where at most 0.45 was allowed, and 73% of signs right where 80% were needed", "least_change_taken_as_resolved": "0.8 J/m²"}}, "failed": {"a work of adhesion's change between two substrates": "an error in a change of 0.68 J/m², against a bar of 0.45 and 0.60 for predicting no change"}}, "warnings": ["A barrier below about 1 eV may be no barrier at all, since r²SCAN's Fermi level stops near its own conduction edge, which lies up to 0.8 eV below HSE06's.", "The film is perfectly ordered, and none of its elements is let gather at a face. Its contact angle is only formal."], "caution": "Some of these results are doubtful; see the notes after them.", "work_of_adhesion_J_per_m2": 1.28, "work_to_part_J_per_m2": 1.28, "work_to_part_before_sides_relax_J_per_m2": 1.64, "work_to_part_by_PET_MAD_J_per_m2": 0.86, "given_back_as_sides_relax_J_per_m2": {"film": 0.02, "ceramic": 0.34}, "contact_angle_degrees": 102, "metal_surface_energy_J_per_m2": 1.63, "ceramic_surface_energy_mean_of_both_faces_J_per_m2": 1.69, "first_layer_above_highest_ceramic_atom_angstrom": 1.69, "first_layer_to_nearest_ceramic_atom": {"Au–O": {"least_angstrom": 2.81, "mean_angstrom": 2.94, "film_atoms": 5, "film_atoms_near_the_least": 5, "near_means_within_angstrom": 0.35}, "Au–Sn": {"least_angstrom": 2.82, "mean_angstrom": 2.92, "film_atoms": 5, "film_atoms_near_the_least": 5, "near_means_within_angstrom": 0.35}, "Cu–O": {"least_angstrom": 1.95, "mean_angstrom": 2.35, "film_atoms": 15, "film_atoms_near_the_least": 8, "near_means_within_angstrom": 0.35}, "Cu–Sn": {"least_angstrom": 3.03, "mean_angstrom": 3.16, "film_atoms": 15, "film_atoms_near_the_least": 15, "near_means_within_angstrom": 0.35}}, "in_the_top_angstrom_of_a_cell_of_the_bare_face": "1 O", "area_angstrom2": 121.4, "film_principal_strains": [0.0428, -0.0265], "angle_as_laid_between_film_shortest_in_plane_bond_and_face_shortest_repeat_degrees": 0.0, "k_mesh": [3, 2, 1], "electron_barrier_with_HSE06_edges_eV": -0.21, "ceramic_HSE06_gap_on_its_mesh_eV": 2.92, "barrier_range_over_the_middle_atoms_eV": 0.11, "barrier_definition": "The bulk's HSE06 conduction edge, lined up on the electrostatic potential at the slab's middle atoms, less the slab's r²SCAN+rVV10 Fermi level. The range is the span of those atoms' line-ups. That span is between single sites of a thin, relaxed slab, and isn't the mean's error. In 173 test designs the innermost atoms alone moved the mean by at most about 0.25 eV.", "bulk_HSE06_and_r2SCAN_edges_seconds_on_16_CPUs": 33, "crystals": ["Cu₃Au is indexed in Pm-3m, with a = 3.716 Å, as DFT relaxed it. It started from the Crystallography Open Database's entry 9013496, which PET-MAD relaxed first."], "structure_relaxed_by_PET_MAD": {"cell_angstrom": [[-9.492, 0.0, 0.0], [4.746, -12.79, 0.0], [0.0, 0.0, 28.416]], "elements": ["O", "O", "O", "O", "O", "O", "O", "O", "Sn", "Sn", "Sn", "Sn", "Sn", "Sn", "Sn", "Sn", "O", "O", "O", "O", "O", "O", "O", "O", "O", "O", "O", "O", "O", "O", "O", "O", "Sn", "Sn", "Sn", "Sn", "Sn", "Sn", "Sn", "Sn", "O", "O", "O", "O", "O", "O", "O", "O", "O", "O", "O", "O", "O", "O", "O", "O", "Sn", "Sn", "Sn", "Sn", "Sn", "Sn", "Sn", "Sn", "O", "O", "O", "O", "O", "O", "O", "O", "O", "O", "O", "O", "O", "O", "O", "O", "Sn", "Sn", "Sn", "Sn", "Sn", "Sn", "Sn", "Sn", "O", "O", "O", "O", "O", "O", "O", "O", "Cu", "Cu", "Cu", "Cu", "Cu", "Cu", "Cu", "Cu", "Cu", "Cu", "Cu", "Cu", "Cu", "Cu", "Cu", "Au", "Au", "Au", "Au", "Au", "Cu", "Cu", "Cu", "Cu", "Cu", "Cu", "Cu", "Cu", "Cu", "Cu", "Cu", "Cu", "Cu", "Cu", "Cu", "Au", "Au", "Au", "Au", "Au", "Cu", "Cu", "Cu", "Cu", "Cu", "Cu", "Cu", "Cu", "Cu", "Cu", "Cu", "Cu", "Cu", "Cu", "Cu", "Au", "Au", "Au", "Au", "Au", "Cu", "Cu", "Cu", "Cu", "Cu", "Cu", "Cu", "Cu", "Cu", "Cu", "Cu", "Cu", "Cu", "Cu", "Cu", "Au", "Au", "Au", "Au", "Au"], "positions_angstrom": [[-4.074, -7.993, 5.5], [0.672, -7.993, 5.5], [-4.074, -4.796, 5.5], [0.672, -4.796, 5.5], [-4.074, -1.598, 5.5], [-8.82, -1.598, 5.5], [0.672, -11.191, 5.5], [-4.074, -11.191, 5.5], [0.063, -9.592, 6.531], [-4.683, -9.592, 6.531], [0.063, -6.394, 6.531], [-4.683, -6.394, 6.531], [0.063, -3.197, 6.531], [-4.683, -3.197, 6.531], [-4.683, -12.789, 6.531], [0.063, -12.789, 6.531], [-1.045, -7.993, 7.392], [-5.791, -7.993, 7.392], [-1.045, -4.796, 7.392], [-5.791, -4.796, 7.392], [-1.045, -1.598, 7.392], [-5.791, -1.598, 7.392], [3.701, -11.191, 7.392], [-1.045, -11.191, 7.392], [-3.343, -9.592, 8.046], [1.403, -9.592, 8.046], [-3.343, -6.395, 8.046], [1.403, -6.395, 8.046], [-3.343, -3.197, 8.046], [-8.089, -3.197, 8.046], [-3.343, 0.0, 8.046], [-8.089, 0.0, 8.046], [-2.374, -7.994, 8.936], [2.372, -7.994, 8.936], [-2.374, -4.796, 8.936], [-7.12, -4.796, 8.936], [-2.374, -1.599, 8.936], [-7.12, -1.599, 8.936], [2.372, -11.191, 8.936], [-2.374, -11.191, 8.936], [-1.451, -9.592, 9.857], [3.295, -9.592, 9.857], [-1.451, -6.395, 9.857], [-6.197, -6.395, 9.857], [-1.451, -3.197, 9.857], [-6.197, -3.197, 9.857], [-1.451, 0.0, 9.857], [-6.197, 0.0, 9.857], [-3.806, -7.972, 10.474], [0.94, -8.014, 10.473], [-3.791, -4.825, 10.472], [0.967, -4.8, 10.459], [-3.778, -1.599, 10.444], [-8.524, -1.597, 10.459], [0.956, -11.162, 10.472], [-3.778, -11.186, 10.462], [-0.057, -9.583, 11.369], [-4.743, -9.57, 11.334], [0.004, -6.418, 11.334], [-4.806, -6.405, 11.371], [-0.012, -3.189, 11.294], [-4.747, -3.216, 11.284], [-0.014, -0.009, 11.294], [-4.745, 0.016, 11.283], [-0.989, -7.985, 12.319], [-5.736, -8.008, 12.318], [-0.953, -4.789, 12.144], [-5.745, -4.776, 12.234], [-0.999, -1.598, 12.225], [-5.695, -1.599, 12.129], [3.794, -11.199, 12.149], [-0.995, -11.21, 12.236], [-3.378, -9.587, 12.921], [1.338, -9.616, 12.93], [-3.409, -6.372, 12.927], [1.369, -6.401, 12.917], [-3.419, -3.202, 12.878], [-8.172, -3.178, 12.888], [-3.419, 0.003, 12.879], [-8.173, -0.02, 12.891], [-2.379, -7.969, 13.879], [2.368, -8.017, 13.883], [-2.315, -4.78, 13.587], [-7.132, -4.78, 13.741], [-2.397, -1.6, 13.742], [-7.057, -1.6, 13.572], [2.43, -11.208, 13.591], [-2.385, -11.209, 13.736], [-1.444, -9.682, 14.742], [3.421, -9.768, 14.622], [-1.325, -6.224, 14.609], [-6.161, -6.311, 14.714], [-1.449, -3.229, 14.598], [-6.158, -3.114, 14.573], [-1.46, 0.028, 14.609], [-6.161, -0.084, 14.577], [-10.437, -10.532, 16.51], [-0.921, -20.859, 16.629], [-0.985, -15.764, 16.479], [-5.733, -13.126, 16.484], [-5.713, -18.352, 16.463], [-0.982, -13.07, 16.479], [-5.708, -10.49, 16.464], [-0.952, -18.311, 16.504], [-5.737, -15.71, 16.484], [-5.667, -20.778, 16.63], [-8.231, -11.839, 16.572], [-3.408, -9.313, 16.518], [-8.24, -17.004, 16.575], [-3.533, -14.422, 16.588], [-3.414, -19.531, 16.513], [-3.417, -11.839, 16.416], [-8.131, -9.243, 16.421], [-3.421, -17.004, 16.408], [-8.182, -14.42, 16.404], [1.358, -19.601, 16.41], [-4.238, -10.588, 18.603], [-4.202, -20.834, 18.66], [-4.237, -15.718, 18.618], [-8.981, -13.159, 18.618], [0.516, -18.265, 18.602], [-4.239, -13.134, 18.62], [-8.975, -10.583, 18.604], [-4.24, -18.259, 18.602], [0.51, -15.689, 18.618], [0.543, -20.801, 18.659], [-1.857, -11.866, 18.599], [-6.628, -9.312, 18.645], [-1.858, -16.979, 18.595], [-6.605, -14.422, 18.59], [-6.63, -19.533, 18.641], [-6.591, -11.856, 18.614], [-1.864, -9.315, 18.666], [-6.592, -16.988, 18.612], [-1.852, -14.422, 18.602], [-1.865, -19.53, 18.662], [-2.708, -13.145, 20.77], [-7.453, -10.587, 20.77], [-2.708, -18.261, 20.77], [-7.453, -15.703, 20.77], [2.038, -20.819, 20.77], [-2.708, -10.587, 20.77], [-2.708, -20.819, 20.77], [-2.708, -15.703, 20.77], [-7.454, -13.145, 20.77], [-7.454, -18.261, 20.77], [-5.08, -11.866, 20.77], [-9.826, -9.308, 20.77], [-5.08, -16.982, 20.77], [-0.334, -14.424, 20.77], [-0.334, -19.54, 20.77], [-9.826, -11.866, 20.77], [-5.08, -9.308, 20.77], [-0.334, -16.982, 20.77], [-5.08, -14.424, 20.77], [-5.08, -19.54, 20.77], [-10.617, -10.587, 22.916], [-1.126, -20.819, 22.916], [-1.126, -15.703, 22.916], [-5.871, -13.145, 22.916], [-5.871, -18.261, 22.916], [-1.126, -13.145, 22.916], [-5.872, -10.587, 22.916], [-1.126, -18.261, 22.916], [-5.872, -15.703, 22.916], [-5.872, -20.819, 22.916], [-8.244, -11.866, 22.916], [-3.498, -9.308, 22.916], [-8.244, -16.982, 22.916], [-3.498, -14.424, 22.916], [-3.498, -19.54, 22.916], [-3.498, -11.866, 22.916], [-8.244, -9.308, 22.916], [-3.498, -16.982, 22.916], [-8.244, -14.424, 22.916], [1.248, -19.54, 22.916]]}, "structure_relaxed_by_DFT": {"cell_angstrom": [[-9.492, 0.0, 0.0], [4.746, -12.79, 0.0], [0.0, 0.0, 28.416]], "elements": ["O", "O", "O", "O", "O", "O", "O", "O", "Sn", "Sn", "Sn", "Sn", "Sn", "Sn", "Sn", "Sn", "O", "O", "O", "O", "O", "O", "O", "O", "O", "O", "O", "O", "O", "O", "O", "O", "Sn", "Sn", "Sn", "Sn", "Sn", "Sn", "Sn", "Sn", "O", "O", "O", "O", "O", "O", "O", "O", "O", "O", "O", "O", "O", "O", "O", "O", "Sn", "Sn", "Sn", "Sn", "Sn", "Sn", "Sn", "Sn", "O", "O", "O", "O", "O", "O", "O", "O", "O", "O", "O", "O", "O", "O", "O", "O", "Sn", "Sn", "Sn", "Sn", "Sn", "Sn", "Sn", "Sn", "O", "O", "O", "O", "O", "O", "O", "O", "Cu", "Cu", "Cu", "Cu", "Cu", "Cu", "Cu", "Cu", "Cu", "Cu", "Cu", "Cu", "Cu", "Cu", "Cu", "Au", "Au", "Au", "Au", "Au", "Cu", "Cu", "Cu", "Cu", "Cu", "Cu", "Cu", "Cu", "Cu", "Cu", "Cu", "Cu", "Cu", "Cu", "Cu", "Au", "Au", "Au", "Au", "Au", "Cu", "Cu", "Cu", "Cu", "Cu", "Cu", "Cu", "Cu", "Cu", "Cu", "Cu", "Cu", "Cu", "Cu", "Cu", "Au", "Au", "Au", "Au", "Au", "Cu", "Cu", "Cu", "Cu", "Cu", "Cu", "Cu", "Cu", "Cu", "Cu", "Cu", "Cu", "Cu", "Cu", "Cu", "Au", "Au", "Au", "Au", "Au"], "positions_angstrom": [[-4.074, -7.993, 5.5], [0.672, -7.993, 5.5], [-4.074, -4.796, 5.5], [0.672, -4.796, 5.5], [-4.074, -1.598, 5.5], [-8.82, -1.598, 5.5], [0.672, -11.191, 5.5], [-4.074, -11.191, 5.5], [0.063, -9.592, 6.531], [-4.683, -9.592, 6.531], [0.063, -6.394, 6.531], [-4.683, -6.394, 6.531], [0.063, -3.197, 6.531], [-4.683, -3.197, 6.531], [-4.683, -12.789, 6.531], [0.063, -12.789, 6.531], [-1.045, -7.993, 7.392], [-5.791, -7.993, 7.392], [-1.045, -4.796, 7.392], [-5.791, -4.796, 7.392], [-1.045, -1.598, 7.392], [-5.791, -1.598, 7.392], [3.701, -11.191, 7.392], [-1.045, -11.191, 7.392], [-3.343, -9.592, 8.046], [1.403, -9.592, 8.046], [-3.343, -6.395, 8.046], [1.403, -6.395, 8.046], [-3.343, -3.197, 8.046], [-8.089, -3.197, 8.046], [-3.343, 0.0, 8.046], [-8.089, 0.0, 8.046], [-2.374, -7.994, 8.936], [2.372, -7.994, 8.936], [-2.374, -4.796, 8.936], [-7.12, -4.796, 8.936], [-2.374, -1.599, 8.936], [-7.12, -1.599, 8.936], [2.372, -11.191, 8.936], [-2.374, -11.191, 8.936], [-1.451, -9.592, 9.857], [3.295, -9.592, 9.857], [-1.451, -6.395, 9.857], [-6.197, -6.395, 9.857], [-1.451, -3.197, 9.857], [-6.197, -3.197, 9.857], [-1.451, 0.0, 9.857], [-6.197, 0.0, 9.857], [-3.81, -7.986, 10.428], [0.936, -8.003, 10.427], [-3.808, -4.809, 10.422], [0.949, -4.799, 10.422], [-3.798, -1.599, 10.416], [-8.55, -1.598, 10.415], [0.937, -11.18, 10.423], [-3.798, -11.189, 10.423], [-0.024, -9.591, 11.338], [-4.743, -9.584, 11.33], [0.003, -6.404, 11.328], [-4.773, -6.397, 11.338], [-0.011, -3.192, 11.311], [-4.751, -3.208, 11.309], [-0.011, -0.006, 11.313], [-4.751, 0.009, 11.312], [-0.98, -7.994, 12.233], [-5.727, -7.996, 12.234], [-0.979, -4.796, 12.148], [-5.739, -4.8, 12.202], [-0.999, -1.599, 12.185], [-5.728, -1.6, 12.129], [3.769, -11.192, 12.155], [-0.99, -11.185, 12.211], [-3.368, -9.58, 12.88], [1.356, -9.607, 12.89], [-3.392, -6.38, 12.886], [1.374, -6.409, 12.879], [-3.398, -3.212, 12.857], [-8.149, -3.185, 12.862], [-3.395, 0.012, 12.858], [-8.146, -0.012, 12.863], [-2.354, -7.967, 13.762], [2.394, -8.019, 13.769], [-2.316, -4.79, 13.657], [-7.115, -4.785, 13.726], [-2.374, -1.601, 13.717], [-7.062, -1.6, 13.637], [2.429, -11.197, 13.664], [-2.368, -11.204, 13.733], [-1.456, -9.596, 14.71], [3.493, -9.668, 14.551], [-1.257, -6.322, 14.535], [-6.178, -6.38, 14.681], [-1.368, -3.216, 14.536], [-6.073, -3.155, 14.501], [-1.377, 0.012, 14.546], [-6.062, -0.048, 14.5], [-10.42, -10.582, 16.425], [-0.934, -20.851, 16.465], [-0.947, -15.764, 16.401], [-5.682, -13.156, 16.41], [-5.701, -18.354, 16.383], [-0.95, -13.091, 16.399], [-5.703, -10.507, 16.387], [-0.925, -18.28, 16.421], [-5.684, -15.698, 16.41], [-5.681, -20.809, 16.46], [-8.201, -11.844, 16.421], [-3.432, -9.31, 16.408], [-8.197, -17.012, 16.424], [-3.462, -14.427, 16.44], [-3.429, -19.552, 16.4], [-3.405, -11.844, 16.342], [-8.14, -9.281, 16.334], [-3.403, -17.011, 16.342], [-8.15, -14.424, 16.343], [1.354, -19.58, 16.332], [-4.241, -10.592, 18.506], [-4.226, -20.825, 18.519], [-4.232, -15.709, 18.51], [-8.977, -13.154, 18.51], [0.515, -18.263, 18.5], [-4.234, -13.145, 18.508], [-8.976, -10.591, 18.5], [-4.236, -18.261, 18.502], [0.517, -15.698, 18.509], [0.522, -20.817, 18.52], [-1.853, -11.872, 18.497], [-6.617, -9.311, 18.517], [-1.85, -16.986, 18.494], [-6.594, -14.43, 18.491], [-6.612, -19.547, 18.512], [-6.599, -11.863, 18.496], [-1.868, -9.316, 18.528], [-6.595, -16.996, 18.495], [-1.844, -14.429, 18.494], [-1.866, -19.542, 18.525], [-2.714, -13.139, 20.634], [-7.46, -10.581, 20.634], [-2.714, -18.255, 20.634], [-7.46, -15.697, 20.634], [2.031, -20.813, 20.634], [-2.714, -10.581, 20.634], [-2.714, -20.813, 20.634], [-2.714, -15.697, 20.634], [-7.46, -13.139, 20.634], [-7.46, -18.255, 20.634], [-5.088, -11.86, 20.634], [-9.834, -9.302, 20.634], [-5.088, -16.976, 20.634], [-0.342, -14.418, 20.634], [-0.342, -19.534, 20.634], [-9.833, -11.86, 20.634], [-5.088, -9.302, 20.634], [-0.342, -16.976, 20.634], [-5.088, -14.418, 20.634], [-5.088, -19.534, 20.634], [-10.624, -10.581, 22.779], [-1.132, -20.813, 22.779], [-1.132, -15.697, 22.779], [-5.878, -13.139, 22.779], [-5.878, -18.255, 22.779], [-1.132, -13.139, 22.779], [-5.878, -10.581, 22.779], [-1.132, -18.255, 22.779], [-5.878, -15.697, 22.779], [-5.878, -20.813, 22.779], [-8.251, -11.86, 22.779], [-3.506, -9.302, 22.779], [-8.251, -16.976, 22.779], [-3.506, -14.418, 22.779], [-3.506, -19.534, 22.779], [-3.506, -11.86, 22.779], [-8.251, -9.302, 22.779], [-3.506, -16.976, 22.779], [-8.251, -14.418, 22.779], [1.24, -19.534, 22.779]]}, "notes_on_the_results": {"known_limit": "The size of a negative barrier is unsure. Such a value says only that this method finds no barrier, with r²SCAN+rVV10's Fermi level above even HSE06's bulk conduction edge. Electrons can then enter the ceramic and bend its bands over 1 to 3 nm, so the value depends on the depth at which it's read, which here is the middle of a thin slab. On TiO₂ and titanates, and less so on NaTaO₃ and WO₃, a negative value may come more from the line-up than from bending, as it depends on which atoms place the edge. Which atoms place the edge correctly wasn't established."}, "run_times": ["search of a film's placings with PET-MAD (176 atoms): 132 s on 16 vCPUs (Intel Xeon).", "r²SCAN+rVV10 relaxation of a slab, 5 runs (80 to 176 atoms): 37 to 792 s each on 16 vCPUs (AMD EPYC).", "r²SCAN+rVV10 levels of a slab (176 atoms): 204 s on 16 vCPUs (Intel Xeon)."]}